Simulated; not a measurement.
{"formula": "Ag2PSe3", "space_group": "P2_12_12_1", "property": "point defect", "of": {"defect": "As on Se's site", "site": ["Se", "4a", 0.2051, 0.8831, 0.745]}, "method": {"name": "HSE06 supercell at one k-point, with the atoms held where r²SCAN left them after a search in PBEsol, and corrected for its size", "program": "VASP 6.6.1, with our DFT code for the band gap and the permittivities, and pydefect 0.10.1 for the correction", "known_error": "Only two deep acceptors' levels were checked, which were 0.06 and 0.13 eV deeper than measured."}, "notes": ["Only the nearest neighbours are listed, so longer bonds may be left out.", "The remaining notes are on the crystal's structure and ground state.", "r²SCAN puts Cu's and Ag's filled d levels too high, so such a compound's gap is typically 0.6 to 1.1 eV too narrow, and can close."], "caution": "Some of these results are doubtful; see the notes after them.", "values": {"host_band_gap_eV": 1.87, "stable_charges": null, "transition_levels": null}, "structure": {"cell": {"a": 6.583, "b": 11.653, "c": 14.475}, "sites": [["Ag", "4a", 0.0325, 0.1966, 0.1094], ["Ag", "4a", 0.081, 0.3834, 0.6256], ["Ag", "4a", 0.0884, 0.6391, 0.6122], ["Ag", "4a", 0.2279, 0.2883, 0.3715], ["P", "4a", 0.07, 0.0049, 0.4558], ["P", "4a", 0.1112, 0.9707, 0.2991], ["Se", "4a", 0.0831, 0.6753, 0.0367], ["Se", "4a", 0.1103, 0.363, 0.9859], ["Se", "4a", 0.1288, 0.9868, 0.0187], ["Se", "4a", 0.1937, 0.4725, 0.2616], ["Se", "4a", 0.2051, 0.8831, 0.745], ["Se", "4a", 0.2364, 0.1962, 0.7867]], "relaxed_in": "r²SCAN", "starting_structure": "a measured one from the Crystallography Open Database"}, "ground_state": {"method": "r²SCAN", "program": "our DFT code", "energy_above_hull_meV_per_atom": 0, "magnetic_order": "none"}, "notes_on_the_results": {"notes": ["Charges from +1 to −1 were calculated, in a supercell of 96 atoms whose images lie 13.2 Å apart. There, at one mean-value k-point, away from Γ, VASP relaxed eleven defect structures with PBEsol, and then, with r²SCAN, the best at each charge that the defect held. A relaxation stops, often at its first step in the second functional, once it is predicted to gain under 4 meV more in the first or 8 meV in the second, and that gain is counted. One that runs out of steps may have up to 50 meV left. The size correction (after Kumagai and Oba) uses a static permittivity taken as 11.4 to 14.2 by axis. In our DFT code's perturbation theory with r²SCAN a polar vibration is too near zero in frequency to fix the permittivity, and that vibration is taken as real and very soft. Of three sites it is on the one that is lowest at a charge of −1, by 0.02 and 0.17 eV in PBEsol. Its other charges were started only there, and on another site its levels may differ. Of the six sites that Se has, only three were calculated.", "VASP then ran HSE06 on two of the defect's structures and on the perfect cell, with the atoms held. Those are the states that were stable in r²SCAN or might become so, and the hybrid hasn't tested any other charge. The valence-band top is the perfect cell's highest level, moved by r²SCAN's step from its k-point to the true top, and the gap of 1.9 eV is HSE06's by our DFT code.", "A charge of +1 isn't counted, since its last carriers are probably the band's own, which only so small a cell holds near the defect.", "As the Fermi level rises through the gap, the defect's charge seems to go from +1 to −1. (+1/−1) isn't settled: at a charge of 0, the search for a trapped hole found only one that is spread over many atoms, whose depth this method can't give. The charge of +1 may not be stable at all, since the state at a charge of 0 may lie lower.", "Counting from the valence-band top, the study from r²SCAN's energies, in the same gap, has (+1/−1) unsettled at 0.15 eV. Not all of that study's levels are settled.", "At a charge of −1, it has 1 P at 2.26 Å and 3 Ag at 2.55 to 2.61 Å, where Se had 1 P at 2.23 Å and 2 Ag at 2.66 to 2.75 Å, and lies 0.3 Å off the site. At a charge of +1, it has 1 P at 2.29 Å and 3 Ag at 2.58 to 2.61 Å, where Se had 1 P at 2.23 Å and 3 Ag at 2.66 to 2.77 Å.", "These further numbers aren't settled. By HSE06's own states, at +1 and −1, (+1/−1) lies 0.32 eV above the valence-band top."]}, "run_times": {"this_property": ["Our DFT code, r²SCAN single point (48 atoms, 8 k-points): 75 s on 4 vCPUs (AMD EPYC).", "Our DFT code, HSE06 single point with band energies (48 atoms, 4 k-points, bands at 3 k-points): 8.9 min on 32 vCPUs (Intel Xeon).", "Our DFT code, r²SCAN single point with band energies (48 atoms, 30 k-points, bands at 4 k-points): 68 s on 16 vCPUs (AMD EPYC).", "Our DFT code, r²SCAN DFPT Γ-point phonons, permittivity and Born charges with their ground state (48 atoms, 24 k-points, further k-points of its own for the field's response): 25 min on 16 vCPUs (AMD EPYC).", "pydefect, finite-size charge corrections, 12 runs: 2 to 3 s each on 4 vCPUs (AMD EPYC), summing to 29 s.", "Its runs, timed or not, include those on the perfect crystal, and the semilocal search for the defect's structures."]}}